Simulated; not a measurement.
{"formula": "CsYCdSe3", "space_group": "Cmcm", "property": "lattice thermal conductivity", "of": {"temperature_K": 300}, "method": {"name": "the phonons' Boltzmann equation with three-phonon, four-phonon and isotope scattering, and wave-like tunnelling between branches, on forces from r²SCAN+rVV10", "program": "The DFT code, phono3py 4.13 and FourPhonon 1.3, with our own scripts for the force constants", "known_error": "In our test of r²SCAN near 300 K on 44 crystals that are bonded in three dimensions, it lay typically 13% above single crystals' measured values and 50% above polycrystals', and one in ten was off by a factor of 2."}, "notes": ["The conductivity is a mean over directions, for the perfect lattice as it is at 0 K, whether or not that survives to this temperature.", "The force constants were fitted to the forces in 118 randomly displaced supercells, with Born charges found by perturbation theory with r²SCAN.", "The strongest bonds set the cubic forces' share, which says little of a loosely held atom.", "The carriers' medians are weighted by the heat that each mode carries, and that of the free path needn't be the product of the other two. These medians follow whichever modes still carry the heat, so more scattering can raise them.", "The carriers' speed along a direction is only its part that way, and the figures that name no direction are of the mean.", "Branches are counted from the lowest at each wavevector.", "The phonons' mesh has 750 wavevectors, and a listed mode's share of the heat is that of all its equivalent wavevectors together. The modes nearest Γ also stand for the longer waves that the mesh misses, so their shares, and those of the lowest frequencies, depend on the mesh.", "Tunnelling between branches is in the conductivity, and is left out of the shares of the heat and of the medians.", "An element's sites are numbered in the order in which the structure lists them.", "Wavevectors q are in the reciprocal axes of the conventional cell. After ≡ comes the shortest equivalent one.", "The remaining notes are on the crystal's structure and ground state.", "The gap in r²SCAN+rVV10 is typically 20 to 30% too narrow, by our tests."], "values": {"conductivity_W_per_m_K": 1.4, "conductivity_by_axis_W_per_m_K": {"a": 2.1, "b": 0.69, "c": 1.4}, "isotopically_pure_conductivity_W_per_m_K": 1.4, "conductivity_in_100_nm_grains_W_per_m_K": 1.2, "conductivity_by_axis_within_one_100_nm_grain_W_per_m_K": {"a": 1.7, "b": 0.56, "c": 1.2}, "frequency_below_which_heat_is_carried_in_100_nm_grains_cm-1": {"50%": 49, "90%": 147}, "percent_of_heat_by_the_lowest_three_branches_in_100_nm_grains": 39, "lattice_thermal_diffusivity_mm2_per_s": 1.1, "isochoric_heat_capacity_MJ_per_m3_K": 1.29, "heat_carriers": {"median_free_path_nm": 11, "median_speed_km_per_s": 1.5, "median_lifetime_ps": 8.4, "percent_of_heat_capacity_that_carries_half_the_heat": 3.2}, "heat_carriers_along_the_best_direction": {"median_speed_km_per_s": 1.3, "median_lifetime_ps": 7.9, "percent_of_heat_capacity_that_carries_half_the_heat": 2.2}, "heat_carriers_along_the_worst_direction": {"median_speed_km_per_s": 0.83, "median_lifetime_ps": 11, "percent_of_heat_capacity_that_carries_half_the_heat": 0.88}, "frequency_below_which_heat_is_carried_cm-1": {"50%": 42, "90%": 135}, "percent_of_heat_by_frequency_cm-1": {"0 to 20": 20, "20 to 40": 28, "40 to 60": 21, "60 to 80": 10, "80 to 100": 7, "100 to 120": 4, "120 to 140": 2, "140 to 160": 3, "160 to 180": 2, "over 180": 4}, "percent_of_heat_by_branch": {"1": 11, "2": 17, "3": 21, "4": 6, "5": 5, "6": 5, "7 to 36": 36}, "modes_that_carry_the_most_heat": [{"branch": 3, "at": "q = (1/15, 0, 0)", "equivalent_wavevectors": 2, "frequency_cm-1": 18, "speed_km_per_s": 3.4, "lifetime_ps": 84, "percent_of_heat": 4.1}, {"branch": 2, "at": "q = (0, 0, 1/5)", "equivalent_wavevectors": 2, "frequency_cm-1": 13, "speed_km_per_s": 2.1, "lifetime_ps": 84, "percent_of_heat": 1.8}, {"branch": 2, "at": "q = (1/15, 0, 0)", "equivalent_wavevectors": 2, "frequency_cm-1": 11, "speed_km_per_s": 2.1, "lifetime_ps": 92, "percent_of_heat": 1.7}, {"branch": 3, "at": "q = (0, 1/5, 0)", "equivalent_wavevectors": 2, "frequency_cm-1": 11, "speed_km_per_s": 2.6, "lifetime_ps": 66, "percent_of_heat": 1.4}, {"branch": 2, "at": "q = (1/15, 0, 1/5)", "equivalent_wavevectors": 4, "frequency_cm-1": 18, "speed_km_per_s": 2.1, "lifetime_ps": 37, "percent_of_heat": 1.3}, {"branch": 3, "at": "q = (1/15, 1/5, 1/5)", "equivalent_wavevectors": 8, "frequency_cm-1": 29, "speed_km_per_s": 2.8, "lifetime_ps": 12, "percent_of_heat": 1.3}, {"branch": 3, "at": "q = (1/15, 1/5, 0)", "equivalent_wavevectors": 4, "frequency_cm-1": 21, "speed_km_per_s": 3.2, "lifetime_ps": 17, "percent_of_heat": 1.2}, {"branch": 3, "at": "q = (0, 0, 1/5)", "equivalent_wavevectors": 2, "frequency_cm-1": 23, "speed_km_per_s": 3.3, "lifetime_ps": 20, "percent_of_heat": 1.1}], "heat_capacity_weighted_anharmonic_linewidth_percent_of_frequency": 2.0, "cubic_forces_at_classical_thermal_displacements_percent_of_harmonic": 21, "four_phonon_percent_of_heat_carrying_phonons_scattering": 15, "tunnelling_percent_of_conductivity": 7}, "structure": {"cell": {"a": 4.247, "b": 15.82, "c": 11.094}, "sites": [["Cs", "4c", 0, 0.2571, 0.25], ["Y", "4a", 0, 0, 0], ["Cd", "4c", 0, 0.5431, 0.25], ["Se", "4c", 0, 0.9407, 0.25], ["Se", "8f", 0, 0.379, 0.5444]], "relaxed_in": "r²SCAN+rVV10", "starting_structure": "a measured one from the Crystallography Open Database"}, "ground_state": {"method": "r²SCAN+rVV10", "program": "dft", "energy_above_hull_meV_per_atom": 0, "magnetic_order": "none"}, "notes_on_the_results": {"notes": ["The conductivity would be 19% higher without four-phonon scattering, and 2% lower in the relaxation-time approximation.", "Our own correction for the longest sound waves, which phono3py's mesh samples poorly, gives 8% of the conductivity.", "The grains' walls are taken to scatter every phonon. The conductivity in grains includes 0.10 W/(m K) of tunnelling, which was calculated again with the walls' scattering added to the modes' widths. The values by axis within one grain include tunnelling.", "Tunnelling isn't calculated again for the mean values without four-phonon scattering and with one isotope of each element, but is held at 0.10 W/(m K).", "By the fitted force constants, the lowest optical mode at Γ is 41 cm⁻¹, with 48% of its kinetic energy on Cs, 29% on Se (20% on Se2) and 18% on Y; and the lowest mode of the waves that double the cell, at the zone-boundary point q = (1, 0, 0) ≡ (0, 1, 0), is 22 cm⁻¹, moving the atoms mostly along c, with 50% of its kinetic energy on Se (29% on Se2 and 21% on Se1), 26% on Cd and 24% on Y. Under 40 cm⁻¹ the fit can be off by tens of cm⁻¹, and can hide a weak instability. A mode can be low because its atoms are heavy, so these shares needn't show which atom is held most loosely.", "A separate calculation of its harmonic spectrum, by frozen waves, found no imaginary mode at its own wavevectors."]}, "run_times": {"this_property": ["Drawing of randomly displaced supercells: 2 s on 4 vCPUs (Intel Xeon).", "r²SCAN+rVV10 single point, 67 runs: from 23 s (48 atoms, 4 k-points) to 3.3 min (60 atoms, 2×2×2 k-mesh) on 4 vCPUs, summing to 69 min.", "r²SCAN+rVV10 single point, 50 runs: from 8 s (48 atoms, 4 k-points) to 76 s (60 atoms, 4 k-points) on 16 vCPUs, summing to 15 min.", "r²SCAN+rVV10 single point, 5 runs (60 atoms, 2×2×2 k-mesh): 3 to 4 s each on one H100 GPU, summing to 18 s.", "r²SCAN DFPT permittivity and Born charges with their ground state (12 atoms, 40 k-points, further k-points of its own for the field's response): 32 s on 16 vCPUs (AMD EPYC).", "phono3py and FourPhonon, phonon Boltzmann transport with three-phonon scattering and randomly sampled four-phonon processes, after a fit of force constants to given forces (12 atoms, 750 three-phonon q-points): 3.5 min on 16 vCPUs (AMD EPYC).", "Together these used 9.8 vCPU-hours and 18 s of an H100."]}}